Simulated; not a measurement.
{"formula": "HfVAu4", "space_group": "P4/mmm", "property": "Bader charges", "method": {"name": "r²SCAN, with Bader's analysis of the density", "program": "our DFT code", "known_error": "In our tests on over 100 crystals, our DFT code's and VASP's mean charges of an element differed by 0.01 e in the median, and by about 0.3 e at most, in perchlorates, where our DFT code's match a calculation with all the electrons."}, "notes": ["Sites are numbered by element in the order of the structure's list, and are given only where an element's atoms differ by 0.05 e or more.", "A Bader charge is not an oxidation state: in a salt it's usually smaller, and in an alloy it also counts how the atoms share the space.", "Our own script averages the atoms' charges, and gives any maximum of the density on a bond between two like atoms of a non-metal or metalloid to those atoms.", "Electrons between the atoms, as in an electride, count as an atom's unless the density has a maximum there.", "The values leave out spin–orbit coupling.", "The remaining notes are on the crystal's structure and ground state.", "r²SCAN can give a metal moments that are too large, or that the real one lacks, and can choose the wrong order."], "caution": "The crystal's structure or ground state is in some doubt; see the notes after the results.", "structure": {"cell": {"a": 3.503, "c": 8.607}, "sites": [["Hf", "1a", 0, 0, 0], ["V", "1d", 0.5, 0.5, 0.5], ["Au", "2g", 0, 0, 0.3389], ["Au", "2h", 0.5, 0.5, 0.1696]], "relaxed_in": "r²SCAN", "starting_structure": "a calculated one from the Open Quantum Materials Database"}, "values": {"mean_charges_e": {"Hf": 1.9, "V": 1.27, "Au": -0.79}, "charges_of_unlike_sites_e": {"Au1": -0.69, "Au2": -0.89}, "mean_basin_volumes_Å3": {"Hf": 12.7, "V": 10.9, "Au": 20.5}}, "ground_state": {"method": "r²SCAN", "program": "our DFT code", "energy_above_hull_meV_per_atom": 8, "magnetic_order": "antiferromagnetic"}, "notes_on_the_results": {"notes": ["The remaining notes are on the crystal's structure and ground state.", "In its magnetic order, a distortion strains the crystal by up to 0.9%, which is averaged out in the structure that is given."]}, "run_times": {"this_property": ["Our DFT code, r²SCAN single point with Bader charges (12 atoms, 400 k-points, spin-polarised): 25 s on 16 vCPUs (AMD EPYC)."]}}